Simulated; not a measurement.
{"formula": "BaTeSe", "space_group": "Cc", "property": "effective masses", "method": {"name": "r²SCAN+rVV10 without spin–orbit coupling or phonons, as the bare bands' conductivity masses, averaged over each edge's carriers at 300 K", "program": "The DFT code and BoltzTraP2 26.3.1", "known_error": "In our tests against HSE06 with spin–orbit coupling, r²SCAN's mean masses were 8% off for the electrons of 12 semiconductors and 13% off for the holes of nine, which were mostly too light."}, "notes": ["A carrier's mass is the harmonic mean over directions.", "The distance to the next band is the least at one k-point, among the states within 0.1 eV of the edge.", "Spin–orbit coupling on its heavy atoms can change the masses markedly.", "Coordinates of k are in the reciprocal axes of the conventional cell.", "The remaining notes are on the crystal's structure and ground state.", "Without spin–orbit coupling, a narrow gap in r²SCAN+rVV10 of a compound of Sb, Te, Hg or Tl can be too wide as well as too narrow."], "caution": "Some of these results are doubtful; see the notes after them.", "structure": {"cell": {"a": 5.11, "b": 10.216, "c": 8.852, "beta": 106.94}, "sites": [["Ba", "4a", 0, 0.1399, 0], ["Te", "4a", 0.1367, 0.3947, 0.778], ["Se", "4a", 0.3476, 0.1114, 0.7196]], "relaxed_in": "r²SCAN+rVV10", "starting_structure": "a calculated one from the Alexandria database"}, "values": {"electron_mass_mₑ": 0.21, "electron_masses_by_direction_mₑ": {"along b": 0.093, "at 3° from a": 0.33, "at 3° from the normal to the ab plane": 3.9}, "electron_density_of_states_mass_mₑ": 0.64, "effective_density_of_conduction_states_at_300_K_per_cm3": 1.3e+19, "conduction_bottom_at": "zone-boundary point k = (0, 1, 0)", "distance_to_the_next_conduction_band_eV": 0.14, "hole_mass_mₑ": 1.3, "hole_masses_by_direction_mₑ": {"along b": 0.63, "at 6° from the normal to the bc plane": 1.9, "at 6° from c": 7.1}, "hole_density_of_states_mass_mₑ": 3.9, "effective_density_of_valence_states_at_300_K_per_cm3": 2e+20, "valence_top_at": "near k = (0.43, 0.51, 0.25)", "distance_to_the_next_valence_band_eV": 0.22}, "ground_state": {"method": "r²SCAN+rVV10", "program": "dft", "energy_above_hull_meV_per_atom": 100, "magnetic_order": "none"}, "notes_on_the_results": {"notes": ["HSE06 puts the valence top at zone-boundary point k = (0.5, 0.5, 0), so the holes' masses may differ from these."]}, "run_times": {"this_property": ["r²SCAN+rVV10 single point with band energies, 5 runs (6 atoms, 96 k-points): from 10 s (bands at 93 k-points) to 16 s (bands at 320 k-points) on 16 vCPUs (AMD EPYC), summing to 63 s.", "r²SCAN+rVV10 single point with band energies (6 atoms, 96 k-points, bands at 1 k-point): 14 s on 4 vCPUs (Intel Xeon).", "BoltzTraP2, band interpolation and Boltzmann transport (6 atoms, 4 bands, 595 irreducible k-points): 9 s on 4 vCPUs (AMD EPYC).", "Together these used 18 vCPU-minutes."]}}